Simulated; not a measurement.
{"formula": "LiMnNpO6", "space_group": "P4_2nm", "property": "effective masses", "method": {"name": "r²SCAN without spin–orbit coupling or phonons, as the bare bands' conductivity masses, averaged over each edge's carriers at 300 K", "program": "The DFT code and BoltzTraP2 26.3.1"}, "notes": ["A carrier's mass is the harmonic mean over directions.", "The distance to the next band is the least at one k-point, among the states within 0.1 eV of the edge.", "The moments are held in their order, which a real crystal may have lost at 300 K. Another order, even of nearly the same energy, can halve or double a heavy mass.", "Values are capped at 50 mₑ. A heavier mass is only rough, and the interpolation's noise can make it far too light.", "In reality an actinide's 5f bands are much changed by spin–orbit coupling and by correlation, which are left out, so the figures for any edge that is made of them are only a rough guide.", "The remaining notes are on the crystal's structure and ground state.", "With spin–orbit coupling a gap in r²SCAN is usually too narrow, so it needn't be nearer the real one than the gap without.", "r²SCAN can choose the wrong magnetic order, or give one to a crystal that really has none."], "caution": "Some of these results are doubtful; see the notes after them.", "structure": {"cell": {"a": 4.659, "c": 9.045}, "sites": [["Li", "2a", 0, 0, 0], ["Mn", "2a", 0, 0, 0.3266], ["Np", "2a", 0, 0, 0.6645], ["O", "4c", 0.1839, 0.1839, 0.4882], ["O", "4c", 0.1927, 0.1927, 0.1757], ["O", "4c", 0.2092, 0.2092, 0.8247]], "relaxed_in": "r²SCAN", "starting_structure": "a calculated one from the Alexandria database"}, "values": {"electron_mass_mₑ": "over 50", "electron_masses_by_direction_mₑ": {"in the ab plane": 38, "along c": "over 50"}, "electron_density_of_states_mass_mₑ": 34, "effective_density_of_conduction_states_at_300_K_per_cm3": 5e+21, "conduction_bottom_at": "M", "distance_to_the_next_conduction_band_of_its_spin_eV": 0.0, "hole_mass_mₑ": 3.1, "hole_masses_by_direction_mₑ": {"in the ab plane": 3.3, "along c": 2.7}, "hole_density_of_states_mass_mₑ": 5.3, "effective_density_of_valence_states_at_300_K_per_cm3": 3.1e+20, "valence_top_at": "Γ", "distance_to_the_next_valence_band_of_its_spin_eV": 0.0}, "ground_state": {"method": "r²SCAN", "program": "dft", "energy_above_hull_meV_per_atom": 99, "magnetic_order": "antiferromagnetic"}, "notes_on_the_results": {"notes": ["Electrons, whose edge lies at M: 37.7 mₑ in the ab plane and 5000 along c, with a harmonic mean of 56. Their density-of-states mass, with all bands and valleys, is 34.2 mₑ. At the edge's own wavevector, the next band of its spin lies 0.01 eV higher. Among the states within 0.1 eV of the edge, that vertical distance falls to zero.", "HSE06 puts the conduction bottom at A, so the electrons' masses may differ from these.", "The gap of these bands, 1.05 eV, is well under HSE06's, 2.38, but HSE06 can overstate the gaps of such compounds, so either may be the nearer.", "The remaining notes are on the crystal's structure and ground state.", "Without a U, the gap in r²SCAN of a compound with moments on an open d shell can be several times too narrow."], "on_the_method": {"known_error": "We have no test on magnets or on bands as narrow as its electrons' and holes', whose masses depend strongly on the functional, and whose real carriers often hop as small polarons."}}, "run_times": {"this_property": ["r²SCAN single point with band energies, 7 runs (18 atoms, 192 k-points, spin-polarised): from 36 s (bands at 2 k-points) to 2.6 min (bands at 320 k-points) on 16 vCPUs, summing to 9.5 min.", "BoltzTraP2, band interpolation and Boltzmann transport (18 atoms, 18 bands, 582 irreducible k-points): 35 s on 4 vCPUs (AMD EPYC).", "Together these used 2.6 vCPU-hours."]}}